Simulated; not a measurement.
{"formula": "KIn2GaBr4", "space_group": "P2/m", "property": "relaxed structure and formation energy", "method": {"name": "r²SCAN+rVV10", "program": "dft"}, "notes": ["A learned potential took the relaxation's first steps, and DFT finished it. No distortion of lower symmetry was looked for, except any that an order of spins or orbitals brings, so the crystal may be unstable against one.", "The hull is built from a list of measured and predicted phases of these elements, in the same method. Most of those were relaxed by a learned potential and then loosely by DFT, which in a few left the potential's cell as it was.", "A label such as In1 counts that element's sites, in the structure's order.", "The formation energy is relative to bcc K, fcc In, α-Ga and solid Br₂.", "Our list of phases has no other structure of this formula, so none was compared.", "The gap of a halide in r²SCAN+rVV10 is typically 25 to 35% too narrow, by our tests."], "values": {"formation_energy_eV_per_atom": -0.935, "energy_above_hull_meV_per_atom": 115, "cohesive_energy_eV_per_atom": 2.83, "band_gap_eV": 1.69, "gap_is_direct": true, "least_direct_gap_eV": 1.69, "density_g_per_cm3": 4.04, "volume_Å3_per_atom": 33.82, "magnetic_order": "none", "dimensions_of_bonding": 3, "is_polar": false, "nearest_neighbours_Å": {"Ga–Br": 3.16, "K–Br": 3.2, "In–Br": 3.27}, "neighbours": {"K": "6 Br (2 at 3.20 and 4 at 3.21 Å) [KBr₆ octahedron]", "In1": "6 Br at 3.31 Å [InBr₆ octahedron, angles 87 to 93°]", "In2": "6 Br at 3.27 Å [InBr₆ octahedron, angles 86 to 94°]", "Ga": "6 Br at 3.16 Å [GaBr₆ octahedron]", "Br1": "2 Ga at 3.16 Å, 1 K at 3.20 Å and 3 In (1 at 3.27 and 2 at 3.31 Å)", "Br2": "1 Ga at 3.16 Å, 2 K at 3.21 Å and 3 In (2 at 3.27 and 1 at 3.31 Å)"}, "lowest_mixture_of_other_formulas": [{"formula": "KInBr3", "space_group": "P-3", "share_of_atoms": 0.625, "formation_energy_eV_per_atom": -1.383, "structure_is_from": "the Materials Project"}, {"formula": "InBr", "space_group": "Cmcm", "share_of_atoms": 0.25, "formation_energy_eV_per_atom": -0.741, "structure_is_from": "the Materials Project"}, {"formula": "Ga", "share_of_atoms": 0.125}], "energy_above_that_mixture_meV_per_atom": 115}, "structure": {"cell": {"a": 7.854, "b": 4.542, "c": 8.025, "beta": 109.07}, "sites": [["K", "1a", 0, 0, 0], ["In", "1f", 0, 0.5, 0.5], ["In", "1g", 0.5, 0, 0.5], ["Ga", "1e", 0.5, 0.5, 0], ["Br", "2m", 0.2588, 0, 0.7636], ["Br", "2n", 0.2514, 0.5, 0.2396]], "relaxed_in": "r²SCAN+rVV10", "before_relaxation": {"source": "a calculated one from the Alexandria database", "space_group": "P2/m", "cell": {"a": 8.057, "b": 4.662, "c": 8.116, "beta": 109.25}, "sites": [["K", "1a", 0, 0, 0], ["In", "1f", 0, 0.5, 0.5], ["In", "1g", 0.5, 0, 0.5], ["Ga", "1e", 0.5, 0.5, 0], ["Br", "2m", 0.2592, 0, 0.7622], ["Br", "2n", 0.2526, 0.5, 0.2418]]}}, "notes_on_the_results": {"notes": ["Through its 6 Br, In1 shares edges with 6 In and 2 Ga, and corners with 6 Ga. Through its 6 Br, In2 shares edges with 6 In and 4 Ga. Through its 6 Br, Ga shares edges with 6 In and 2 Ga, and corners with 6 In. That count leaves out K.", "No moments survive from a start with parallel spins.", "The band gap is direct, at the zone-boundary point k = (0.5, 0.5, −0.5). The valence bands are as high at Γ, to within 0.01 eV. Here k is in the reciprocal axes of the conventional cell."], "on_the_method": {"known_error": "On compounds with a large volume per atom in our tests, it missed measured formation enthalpies by 0.06 eV per atom and volumes by 1.7% on average. Its competing phases and elements may have used any of our builds. Put on one zero, their energies agreed within 0.13 meV per atom in nine of ten, but about one magnetic run in fifty ended in another state."}}, "run_times": {"relaxation_and_ground_state": ["The learned potential PET-MAD, first guess at the structure, which DFT may not use (8 atoms): 13 s on 4 vCPUs (AMD EPYC).", "r²SCAN+rVV10 single point (8 atoms, 32 k-points, spin-polarised): 18 s on 4 vCPUs (Intel Xeon).", "r²SCAN+rVV10 relaxation (8 atoms, 32 k-points, 6 steps): 25 s on 4 vCPUs (Intel Xeon).", "r²SCAN+rVV10 relaxation (8 atoms, 128 k-points, 4 steps): 10 s on 16 vCPUs (Intel Xeon).", "r²SCAN+rVV10 single point with band energies (8 atoms, 32 k-points, bands at 96 k-points): 8 s on 16 vCPUs (Intel Xeon).", "r²SCAN+rVV10 single point with band energies (8 atoms, 32 k-points, bands at 23 k-points): 10 s on 4 vCPUs (Intel Xeon).", "Together these used 9.2 vCPU-minutes."]}}